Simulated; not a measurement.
{"formula": "Cs2SrH2Cl2", "space_group": "I4/mmm", "property": "refractive index and optical absorption", "method": {"name": "r²SCAN+rVV10 by independent particles, moved to HSE06's gap, without excitons, local fields, phonons or spin–orbit coupling", "program": "dft", "known_error": "In our tests on 54 crystals with direct gaps over 1.2 eV, it missed the refractive index measured below the gap by 3% on average, while Abbe numbers were about a quarter too high, and absorption near the edge was often only half the measured."}, "notes": ["The onsets rest on HSE06's gap, which is too narrow in such halides, and leave out excitons, which lower a real edge and so take back part of that error. In our tests on five, that gap lay from 1.5 eV under the measured edge of absorption to 0.3 above it.", "Coordinates of k are in the reciprocal axes of the conventional cell.", "The remaining notes are on the crystal's structure and ground state.", "The gap in r²SCAN+rVV10 is typically 20 to 30% too narrow, by our tests."], "values": {"refractive_index_at_long_wavelengths": 1.65, "electronic_permittivity": 2.74, "refractive_index_at_589_nm": 1.68, "refractive_index_at_589_nm_by_polarisation": {"across c": 1.68, "along c": 1.69}, "birefringence_at_long_wavelengths": 0.012, "birefringence_at_589_nm": 0.013, "abbe_number": 33, "onset_of_direct_absorption_at_1_per_μm_eV": 4.75, "onset_above_band_gap_eV": 0.01, "onset_of_direct_absorption_at_10_per_μm_eV": 5.41, "direct_absorption_at_589_nm_per_μm": 0, "efficiency_of_an_ideal_solar_cell_0.5_μm_thick_by_direct_absorption_percent": 0.0}, "structure": {"cell": {"a": 4.898, "c": 17.503}, "sites": [["Cs", "4e", 0, 0, 0.3612], ["Sr", "2a", 0, 0, 0], ["H", "4c", 0, 0.5, 0], ["Cl", "4e", 0, 0, 0.1647]], "relaxed_in": "r²SCAN+rVV10", "starting_structure": "a calculated one from the Alexandria database"}, "ground_state": {"method": "r²SCAN+rVV10", "program": "dft", "energy_above_hull_meV_per_atom": 74, "magnetic_order": "none"}, "notes_on_the_results": {"notes": ["Every transition is moved up by 0.68 eV, which makes the least direct gap 4.74 eV, as in HSE06. That is also its band gap.", "The transition across r²SCAN+rVV10's least direct gap, at the zone-boundary point k = (0.5, 0.5, 0), is weak: its Kane energy 2|p|²/m is 0.50 eV, as a mean over polarisations (0.75 across c and 0.00 along c). The first transition at that point whose mean Kane energy is 1 eV or more lies 1.60 eV higher.", "Some polarisation reaches 1 per μm at 4.74 eV, and at 5.10 eV all of them do, a spread of 0.36 eV. By axis, it is first reached at 4.74 eV across c and 5.10 eV along c.", "Up to 12 eV, the mean ε₂, smoothed by 0.1 eV, has 6 peaks, of which the lowest in energy and the most prominent are 1.2 at 5.9 eV, 2.7 at 8.8 eV, 2.6 at 10.5 eV and 2.3 at 11.3 eV."]}, "run_times": {"this_property": ["HSE06 single point with band energies (7 atoms, 32 k-points, bands at 3 k-points): 14 s on 16 vCPUs (Intel Xeon).", "r²SCAN+rVV10 single point with independent-particle optics (7 atoms, 72 k-points, 65 bands, k·p interpolation between the k-points): 41 s on 4 vCPUs (Intel Xeon).", "r²SCAN+rVV10 single point with independent-particle optics (7 atoms, 72 k-points, 1 k-point for the optics, 24 empty bands): 25 s on 4 vCPUs (Intel Xeon).", "Together these used 8.1 vCPU-minutes."]}}